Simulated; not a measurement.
{"title": "First ligand exchange, on amorphous InGaZnO₄ with 6.9 OH per nm²: Ti(OiPr)₄ binds at O–H and loses OiPr as iPrOH", "sort": "first ligand exchange", "process": "Steps of this sort occur in a precursor's half-cycle of atomic layer deposition. These molecules and this surface are one of many combinations that were calculated for comparison, and need not be a working process.", "equation": "O–H* + Ti(OiPr)₄ → O–Ti(OiPr)₃* + iPrOH", "notation": "A star marks what is bound to the surface. OiPr is isopropoxo.", "surface": "amorphous InGaZnO₄ with 6.9 OH per nm²", "molecules": ["Ti(OiPr)₄, tetraisopropoxotitanium (TTIP)", "iPrOH, isopropanol"], "series": [{"series": "on several surfaces: Ti(OiPr)₄ binds at X–H and loses OiPr as iPrOH", "what_changes": "the surface", "here": "amorphous InGaZnO₄ with 6.9 OH per nm²"}, {"series": "on amorphous InGaZnO₄ with 6.9 OH per nm²: TiL₄ binds at O–H and loses L as HL", "what_changes": "the ligand L", "here": "OiPr"}, {"series": "on amorphous InGaZnO₄ with 6.9 OH per nm²: Ti(OiPr)₄ loses one OiPr after another, the first as it arrives from the gas", "what_changes": "the number of ligands already lost", "here": 0}], "method": {"slab": "The slab was cut from a glass that the learned potential PET-MAD-S 1.6 quenched from the melt, and that r²SCAN+rVV10 relaxed to zero stress. Its lower part is held, and carries three split water molecules. That potential placed the water, and annealed the slab, and r²SCAN+rVV10 then chose among several forms. This is one patch of 1.2 nm² of one glass, whose sites differ from each other and from other patches'. For this record DFT relaxed all but the 49 held atoms of the slab's 105 (Ga₁₂In₁₂Zn₁₂H₁₄O₅₅), in a periodic cell of 10.83 by 10.76 Å at 88° (1.16 nm²) that is 30 Å high. Any DFT that went into making the slab beforehand, as for its lattice constants, was done in our DFT code, another plane-wave PAW code.", "dft": "Plane-wave PAW DFT in VASP 6.6.1, with a cutoff of 500 eV, the Γ point alone, Gaussian smearing of 0.01 eV and a dipole correction. Each gas is one molecule in a box, at the same cutoff. The PAW datasets are VASP's C_GW_new, Ga_d, H_GW, In_d, O_GW_new, Ti_sv_GW and Zn_GW, whose projectors are applied in real space on slabs. Structures were converged on r²SCAN+rVV10's own forces, to 0.03 eV/Å unless a doubt says otherwise, by our optimiser, in which a learned potential only chooses the next point. Each energy is then a single point from a fresh start, with its total moment held at a whole number. Where a closed shell on a slab had orbitals that polarise easily, or a narrow gap, a start with opposed moments was tried too, and a triplet if that won, if the gap was narrow or, in r²SCAN+rVV10, if one atom had filled and empty levels close together. A molecule with a small gap was tried at other total moments. Other methods began from r²SCAN+rVV10's moments, and on a slab kept an open shell's total. The lowest state is given, and that search can miss a lower one. The values in HSE06-D3(BJ), rev-vdW-DF2 and RPBE are such single points on r²SCAN+rVV10's structures, and not those methods' own minima or saddles. RPBE has no dispersion term, so can put a state that dispersion binds, as it does a large adsorbed molecule, far too high. Short launches in RPBE start each run, seed its spins, and print the charges of r²SCAN+rVV10's orbitals, which they then hold still. Their energies and forces, of which VASP can warn, aren't used.", "search": "Paths were searched with the potential PET-MAD (PET-MAD-S 1.6, learned from r²SCAN without spin), with D3(BJ) added. From 32 choices of reacting atoms it relaxed 224 poses with the bonds half made, tried to climb from 32 of them to saddles, and drove the bonds from 20 other starts, and found 35 paths, repeats included. The choices were of these sorts: at an OH bonded to one Ga, with that group's own hydrogen; at an OH bonded to two Zn, with that group's own hydrogen; at an OH bonded to one Ga and one In, with that group's own hydrogen; at an OH bonded to one Ga, with the proton of a neighbour, an OH bonded to one Ga; at an OH bonded to two Zn, with the proton of a neighbour, an OH bonded to one In and one Zn; at an OH bonded to one Ga, with the proton of a neighbour, an OH bonded to two Zn; at an OH bonded to one Ga and one In, with the proton of a neighbour, an OH bonded to one Ga and one In; at an OH bonded to one Ga and one In, with that group's own hydrogen, from a start that also touches an OH bonded to two Zn; and 3 more. A second learned potential made 192 further searches for saddles and relaxed 200 poses of the adsorbed gas. One of the lowest paths was then tried in DFT. A path, or another reaction altogether, may exist."}, "known_errors": ["This sort of step missed our check against measurements. Against 4 measured apparent activation energies, of silanes with silica's OH and of water with Al–CH₃, with zero-point terms added, r²SCAN+rVV10 was off by 0.27 eV on average (31% of their mean size), and too low in 2. On the same structures the error was 0.26 eV (30%) in HSE06-D3(BJ), 0.28 eV (33%) in rev-vdW-DF2, 0.48 eV (56%) in RPBE. Of 5 differences over 0.3 eV between those cases, r²SCAN+rVV10 had the right sign in 3, and was off by 0.45 eV (55%) on average. One reference was measured in supercritical CO₂, and one is our slope through two measured rates. No barrier of a metal precursor, or on a nitride, was checked. As a rough test of energies, one molecule's ligand exchanges in r²SCAN+rVV10 released this share of a whole cycle's measured heat, which includes the film's condensation: 72% for Al₂O₃. These checks, and any counts of repeated searches, are from calculations in our DFT code, another code. On our DFT code's structures for 81 cases, VASP's barriers and energies differed from that code's by a mean 0.016 eV in r²SCAN+rVV10 (1.4% of their mean size), by 0.009 eV or less in HSE06-D3(BJ) and RPBE (under 1%), and by 0.031 eV in rev-vdW-DF2 (3%). In the 38 quickest of 64 cases that were repeated whole, r²SCAN+rVV10's values differed by a median 0.013 eV (1%). But three of those searches ended with another path or site, and had values up to fourfold, or 1.5 eV, apart.", "In 97 random steps of this kind, searched with one potential, a second search with twice the tries found a path more than 0.1 eV lower, or one with no barrier, in 16, where barriers averaged 0.9 eV. Three slower ones hadn't ended, and neither search can find a mechanism that wasn't among its routes.", "In our DFT code, a finer k-mesh moved barriers and reaction energies by under 0.01 eV on average (under 1%), and by 0.17 eV at most.", "Energies are electronic ones, extrapolated to no smearing, with no zero-point, thermal or entropy terms and no spin–orbit coupling. They hold for this slab and coverage, and the slab's size wasn't varied for this case."], "doubts": ["Some of these results are doubtful; see the notes after them."], "reacting_bonds": {"where_the_product's_search_began": "at an OH bonded to one Ga, with the proton of a neighbour, an OH bonded to one Ga", "bonds_to_form": ["H98–O110", "Ti106–O66"], "bonds_to_break": ["O97–H98"], "bonds_free_to_break_or_stay": ["Ti106–O110"]}, "outcome": "No path for this step was found, so the barrier is unknown. One search ended thus: “The search hadn't ended after 164 DFT calculations.” The product is the lowest that a separate search with the potential found, relaxed by DFT.", "values": [{"quantity": "barrier", "definition": "No path was found.", "eV": null}, {"quantity": "adsorption energy", "definition": "The energy of the adsorbed complex less that of the reactants apart. It's negative where the gas binds. The value includes a change of the surface's own, in which O69–Ga81 parted. Only places near the reacting sites were searched.", "eV": {"r²SCAN+rVV10": -2.76, "HSE06-D3(BJ)": -2.63, "rev-vdW-DF2": -2.34, "RPBE": 0.14}, "agreement": "The slab's 3 methods with dispersion agree on the sign, and span 0.42 eV, or 15% of r²SCAN+rVV10's value. RPBE, without dispersion, has the opposite sign to r²SCAN+rVV10."}, {"quantity": "reaction energy", "definition": "The energy of the products apart less that of the reactants apart. It's negative where the step releases energy.", "eV": {"r²SCAN+rVV10": -1.6, "HSE06-D3(BJ)": -1.48, "rev-vdW-DF2": -1.19, "RPBE": 0.67}, "agreement": "The slab's 3 methods with dispersion agree on the sign, and span 0.41 eV, or 26% of r²SCAN+rVV10's value. RPBE, without dispersion, has the opposite sign to r²SCAN+rVV10."}], "notes": ["HSE06-D3(BJ)'s exact exchange is on VASP's coarser grid (PRECFOCK = Fast). "], "states": {"about": "All of these are r²SCAN+rVV10's, unless a key names another method. An atom's number is its place in the cell, and a bonded neighbour is any atom within about 1.3 times the sum of the covalent radii, which at a saddle can be a mere contact. Energies count from the surface before the step, with any arriving gas far away. Stiff vibrations are the harmonic ones above 1300 cm⁻¹, of the atoms around the reacting bonds alone. A slab's gap and edges are those of the whole thin slab at its k-points, surface states and underside included, so they aren't the material's own. Where a molecule has no bound empty level, its LUMO is a state of its box. The dipole is the whole cell's, and is positive where its positive end is on top. Bader's charges are from VASP's smooth valence density, in basins that critic2 found, and in tests lay up to 0.23 e from those of our DFT code (about 6% of Si's, and 10% of H's). ", "in_order": [{"state": "the surface before the step", "is": "a minimum", "lengths_Å": {"O97–H98": 0.96}, "stiff_vibrations_per_cm": [3694, 3820], "bonded_neighbours_Å": {"O66": "H102 0.97, Ga81 1.79", "O97": "H98 0.96, Ga83 1.82", "H98": "O97 0.96"}, "bader_charges_e": {"O66": -1.27, "O97": -1.31, "H98": 0.65}, "gap_eV": {"r²SCAN+rVV10": 1.87, "HSE06-D3(BJ)": 3.0}, "band_edges_from_the_vacuum_eV": {"r²SCAN+rVV10": {"highest_filled": -5.87, "lowest_empty": -4.0}, "HSE06-D3(BJ)": {"highest_filled": -6.69, "lowest_empty": -3.68}}, "dipole_e_Å": -0.35}, {"state": "the arriving gas", "is": "a molecule of TiC₁₂H₂₈O₄", "lengths_Å": {"Ti106–O110": 1.79}, "stiff_vibrations_per_cm": [1336, 2962], "bonded_neighbours_Å": {"Ti106": "O110 1.79, O121 1.80, O132 1.81, O143 1.81", "O110": "C108 1.41, Ti106 1.79"}, "bader_charges_e": {"Ti106": 2.23, "O110": -1.17}, "homo_lumo_gap_eV": {"r²SCAN+rVV10": 4.68, "HSE06-D3(BJ)": 5.95}}, {"state": "the adsorbed complex", "is": "a minimum off the path, the lowest that was found with the gas whole, which may lie at another site", "energy_eV": -2.76, "lengths_Å": {"Ti106–O110": 1.88, "Ti106–O69": 1.88, "O143–Ga81": 1.87}, "stiff_vibrations_per_cm": [1301, 1336, 2970, 3721, 3812], "bonded_neighbours_Å": {"O69": "Ti106 1.88, Zn73 1.90, Ga84 1.96", "Ga81": "O66 1.83, O67 1.85, O143 1.87, O79 1.89", "Ti106": "O121 1.81, O132 1.83, O69 1.88, O110 1.88, O143 2.12", "O110": "C108 1.42, Ti106 1.88", "O143": "C141 1.44, Ga81 1.87, Ti106 2.12"}, "bader_charges_e": {"O69": -1.23, "Ga81": 1.91, "Ti106": 2.27, "O110": -1.17, "O143": -1.22, "sum over the atoms from the gas": -0.05}, "gap_eV": {"r²SCAN+rVV10": 1.82, "HSE06-D3(BJ)": 2.96}, "dipole_e_Å": -0.24, "other_bonds_since_the_reactants": "O69–Ti106 and Ga81–O143 formed, and O69–Ga81 parted"}, {"state": "the surface after the step", "is": "a minimum", "lengths_Å": {"Ti106–O66": 2.1}, "stiff_vibrations_per_cm": [3726], "bonded_neighbours_Å": {"O66": "H102 0.97, Ga81 1.97, Ti106 2.10", "O97": "Ti106 1.76, Ga83 1.83", "Ti106": "O97 1.76, O132 1.83, O121 1.85, O143 2.04, O66 2.10"}, "bader_charges_e": {"O66": -1.33, "O97": -1.15, "Ti106": 2.27}, "gap_eV": {"r²SCAN+rVV10": 1.82, "HSE06-D3(BJ)": 2.96}, "band_edges_from_the_vacuum_eV": {"r²SCAN+rVV10": {"highest_filled": -5.49, "lowest_empty": -3.67}, "HSE06-D3(BJ)": {"highest_filled": -6.33, "lowest_empty": -3.37}}, "dipole_e_Å": -0.14, "other_bonds_since_the_reactants": "Ga81–O143 and O97–Ti106 formed"}, {"state": "the leaving gas", "is": "a molecule of C₃H₈O", "lengths_Å": {"H98–O110": 0.96}, "stiff_vibrations_per_cm": [1335, 1385, 2952, 3786], "bonded_neighbours_Å": {"H98": "O110 0.96", "O110": "H98 0.96, C108 1.43"}, "bader_charges_e": {"H98": 0.61, "O110": -1.18}, "homo_lumo_gap_eV": {"r²SCAN+rVV10": 6.25, "HSE06-D3(BJ)": 6.87}}]}, "structures": {"about": "Positions in Å of the reacting groups and the atoms that hold them, with the vacuum along +z. The slab is periodic in its plane, so two bonded atoms may be printed a cell apart. The minima and saddles are r²SCAN+rVV10's.", "the surface before the step": "O66 7.03 6.11 17.56; Ga81 8.45 6.39 16.51; Ga83 7.02 9.18 15.58; O97 6.06 9.05 17.12; H98 5.97 9.88 17.59; H102 6.56 6.95 17.68", "the surface after the step": "O66 6.46 6.19 16.54; Ga81 8.42 6.40 16.59; Ga83 7.13 9.17 15.54; O97 6.34 9.11 17.19; H102 6.06 6.27 15.67; Ti106 5.98 7.60 18.03; C118 3.92 5.28 18.91; C119 3.24 6.39 18.11; C120 2.14 7.07 18.91; O121 4.18 7.36 17.70; H122 4.77 4.86 18.36; H123 4.31 5.68 19.85; H124 3.21 4.48 19.14; H125 2.79 5.96 17.20; H126 1.68 7.88 18.34; H127 1.35 6.35 19.16; H128 2.55 7.48 19.84; C129 4.55 9.97 19.99; C130 5.12 8.76 20.70; C131 6.00 9.15 21.88; O132 5.88 7.95 19.82; H133 3.95 10.58 20.68; H134 5.36 10.59 19.59; H135 3.91 9.68 19.15; H136 4.29 8.14 21.08; H137 5.43 9.70 22.63; H138 6.82 9.78 21.54; H139 6.43 8.26 22.35; C140 9.31 7.90 19.92; C141 8.48 6.65 19.67; C142 9.32 5.38 19.70; O143 7.80 6.75 18.41; H144 9.78 7.85 20.91; H145 8.66 8.78 19.90; H146 10.09 7.99 19.17; H147 7.69 6.59 20.42; H148 9.76 5.24 20.69; H149 8.70 4.51 19.46; H150 10.12 5.48 18.96"}, "notes_on_the_results": {"doubts": ["In the adsorbed complex the molecule comes within 2.2 Å of its periodic image, so the values are those of a crowded layer."]}, "run_times": ["search for the step's paths with the learned potential PET-MAD and D3(BJ) (150 atoms): 7,632 s on 16 vCPUs (Intel Xeon).", "first guesses at the step's saddles with the learned potential PET-MAD and D3(BJ) (150 atoms): 1,113 s on 16 vCPUs (AMD EPYC).", "searches for saddles and their ends with a learned potential, and not DFT, 3 runs (150 atoms): 37 to 503 s each on one shared H100.", "turning groups about their bonds, with no energies: 4 s on 4 vCPUs (AMD EPYC).", "relaxations with a learned potential, and not DFT, 2 runs (138 to 150 atoms): 60 to 61 s each on one shared H100.", "checks of the proposed structures with the learned potential PET-MAD and D3(BJ), 2 runs (150 atoms): 88 to 364 s each on 8 vCPUs (AMD EPYC, Intel Xeon).", "r²SCAN+rVV10 relaxation in VASP, with the learned potential PET-MAD choosing the steps, 9 runs (105 to 150 atoms): 792 to 1,779 s each on 32 vCPUs (AMD EPYC, Intel Xeon).", "r²SCAN+rVV10 single point in VASP, after a rough start in RPBE, 9 runs (105 to 150 atoms): 679 to 3,180 s each on 32 vCPUs (AMD EPYC, Intel Xeon).", "r²SCAN+rVV10 relaxation of a molecule in VASP, with the learned potential PET-MAD choosing the steps, 4 runs (12 to 45 atoms): 184 to 8,693 s each on 8 vCPUs (AMD EPYC).", "r²SCAN+rVV10 single point of a molecule in VASP, after a rough start in RPBE, 3 runs (12 to 45 atoms): 140 to 756 s each on 8 vCPUs (AMD EPYC, Intel Xeon).", "r²SCAN+rVV10 search for saddles and their ends in VASP, with the learned potential PET-MAD choosing the steps (150 atoms): 86,583 s on 32 vCPUs (AMD EPYC).", "search for the lowest product with the learned potential PET-MAD and D3(BJ) (150 atoms): 884 s on 16 vCPUs (AMD EPYC).", "relaxations with the learned potential PET-MAD and D3(BJ) (138 atoms): 134 s on 16 vCPUs (Intel Xeon).", "rev-vdW-DF2 single point of a molecule in VASP, after a rough start in RPBE, 2 runs (12 to 45 atoms): 48 to 410 s each on 8 vCPUs (Intel Xeon).", "RPBE single point of a molecule in VASP, after a rough start in RPBE, 2 runs (12 to 45 atoms): 32 to 254 s each on 8 vCPUs (AMD EPYC).", "HSE06-D3(BJ) single point of a molecule in VASP, after a rough start in RPBE, 2 runs (12 to 45 atoms): 46 to 350 s each on 8 vCPUs (AMD EPYC).", "rev-vdW-DF2 single point in VASP, after a rough start in RPBE, 3 runs (105 to 150 atoms): 769 to 2,196 s each on 16 vCPUs (AMD EPYC).", "RPBE single point in VASP, after a rough start in RPBE, 3 runs (105 to 150 atoms): 434 to 1,476 s each on 16 vCPUs (AMD EPYC).", "HSE06-D3(BJ) single point in VASP, after a rough start in RPBE, 3 runs (105 to 150 atoms): 1,238 to 7,909 s each on 32 vCPUs (AMD EPYC, Intel Xeon).", "r²SCAN+rVV10 force constants by finite differences in VASP, 3 runs (105 to 150 atoms): 6,499 to 15,607 s each on 32 vCPUs (AMD EPYC).", "r²SCAN+rVV10 force constants by finite differences in VASP, 2 runs (12 to 45 atoms): 886 to 10,125 s each on 8 vCPUs (AMD EPYC)."]}